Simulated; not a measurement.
{"film": "amorphous InGaZnO₄ of low density (4.75 g/cm³)", "defect": "one added H", "series": "Added H atoms in amorphous InGaZnO₄ of low density (4.75 g/cm³), from site to site", "method": "Plane-wave PAW DFT in our DFT code, at the one k-point (¼, ¼, ¼) and at the film's own fixed lattice. r²SCAN found the structures, with the middle of a smooth cutoff at 330 eV in the searches and then at 540 eV. HSE06, DD-PBE0 and HISS are single points at those structures, at 510 eV. DD-PBE0 has 1/ε∞ = 0.337 of exact exchange, by the film's calculated ε∞, and HISS is a double range-separated hybrid. An even number of electrons was relaxed without spin, and then tested for a lower magnetic state in r²SCAN, but in the hybrids only at saddles with a narrow gap. \"HSE06, relaxed\" is no single point, but has each structure converged again in HSE06. At each charge DFT relaxed starting structures about the site, and for a full shell that stayed there a learned potential proposed more. The lowest form at the site was taken, which needn't be the lowest in the cell. Where hops were searched, it then settled, step by step, into any lower minimum that it reaches with its electrons kept, either over less than 0.2 eV or, if that minimum is no hop away, by a way no higher than its lowest hop. Values are for the settled form unless they say otherwise. H was searched throughout one sphere, of radius 3.5 Å about an O, so its forms lie at different places. At +1 it's a hydroxyl. At −1 it was searched as H⁻ on metal, and separately as a hydroxyl beside two electrons that metals trap within 4.2 Å of the H, and a level takes the lower of those in each method unless it says otherwise. That second search mostly began by drawing two metals together as the O between them made way. It had no learned potential, hops or settling, so how fast its form arises is unknown, and charge 0 wasn't started from it. A formation energy has the Fermi level at the conduction edge, counts O from ½O₂ and H from ½H₂ at rest, and has Kumagai and Oba's correction for a charge's images. A level (q/q′) is the Fermi level at which those charges tie. Levels are counted from the same method's conduction edge in the perfect cell, with its atoms at rest, so a negative one is in the gap and a positive one in the band. That edge is at Γ, from a 2×2×2 mesh. Electrons that spread over more than a quarter of the atoms are the band's, and give no value. Atoms' shares and charges, lengths and harmonic wavenumbers are r²SCAN's. A free energy adds the ideal gas and three modes for each atom that comes or goes, and no other change in the film's vibrations or edges. To see whether the glass itself had relaxed, each full shell's form was undone, with any missing O put back in the best of up to 25 holes. A form one hop away wasn't, and may include such a gain. It's the end of one of the lowest few hops, and others may end lower. In, Ga and Zn count as bonded to O within 2.65, 2.35 and 2.5 Å, and to H within 2.45, 2.2 and 2.25. A bond to O is broken or made if it passes that by 0.15 Å on both sides. Coordinates are in Å from the O, the vacant site, the H or the middle of two H.", "film's_making": "The film is modelled by 8 cubic, periodic and stoichiometric cells of 168 atoms, with no surface and no hydrogen of their own. A learned potential cooled each from a melt, at 10 K/ps from 1,900 to 700 K, in a swollen box that it then released, which left it less dense, with wider voids. r²SCAN relaxed the cells to zero pressure, though a cube keeps a shear stress of about 1 GPa, and aged them: it put a vacancy (neutral, and +2) or a proton at each O, or a hydride beside each metal atom, relaxed, undid that and relaxed again, and kept any form that was over 0.04 eV lower with no O–O or metal–metal bond. A wider search can still find lower ones. A sputtered or ALD film isn't made so, and its structure may differ.", "known_errors": "At 34 sites r²SCAN's search was repeated with twice the effort and another seed. Of their 60 forms, 49 kept their energy within 0.05 eV. Seven came out lower, by up to 0.4 eV (about 30% of r²SCAN's gap), and four higher, by up to 0.75. Forms in five compositions were relaxed again in cells eight times as large, in r²SCAN at the lower cutoff and with no new search. Some bare vacancies then gave their electrons to the band, and fell by 0.4 to 1.5 eV (30% of r²SCAN's gap or more), so the small cell can hold forms that a film wouldn't. They were all three neutral ones whose filled level lay within 0.3 eV of the conduction edge, three of 13 from there to 0.7, and seven of nine at +1 within 0.6, but none of 13 deeper forms. With electrons kept at the defect, 39 levels moved by 0.05 eV (root mean square; 4% of that gap), and 81 formation energies by 0.06, but 20 others, in which more than five atoms move over 0.5 Å, by 0.18 (15%). At the same structures, 16 r²SCAN levels differed in VASP by 0.04 eV, and 40 formation energies by 0.07 (root mean squares; 3 and 5% of the gap). From each method's conduction edge, 29 levels lay on average 0.57 eV higher in r²SCAN than in the RPA with G₀W₀'s edge, and 0.40 higher in HSE06 (19 and 14% of G₀W₀'s gap). DD-PBE0's and HISS's differed from the RPA's by 2 and 5% of it (root mean squares), though their gaps are 17% wider. Those tests were made before the hydroxyl was searched at −1. With about twice the starts its energy stayed within 0.05 eV at 17 of 24 sites, fell at six, by up to 0.3 eV (about 25% of r²SCAN's gap), and rose at one, by 0.4. A site then also starts from the whole cell's other minima, which lowered about one in eight, by a median of 0.3 eV and up to 1.2. Others may be missed by as much. In cells eight times as large, 20 forms with two electrons trapped beside one H were relaxed again too. Five of the nine whose filled level lay over r²SCAN's conduction edge or within 0.3 eV of it gave them to the band, but none of 11 deeper ones. With their electrons kept, their levels moved by 0.05 eV (root mean square; 3% of r²SCAN's gap). With the hydroxyl, 13 r²SCAN levels differed in VASP by 0.02 eV (2% of the gap), and 11 lay on average 0.57 eV over the RPA's, HSE06's 0.36 over, DD-PBE0's 0.04 under and HISS's 0.06 over (19, 12, 1 and 2% of G₀W₀'s gap). The correction for images puts its whole charge at the H, which by a model of two point charges lowers its level by about 0.02 eV.", "lab_check": "We found no measured thermodynamic level or formation energy of this defect in an amorphous film, so those and their trends with composition are unchecked. r²SCAN and HSE06 make H a shallow donor in crystalline ZnO, In₂O₃ and β-Ga₂O₃, as H or muonium is observed to be, while DD-PBE0 and HISS put its (+1/−1) level 0.3 eV under β-Ga₂O₃'s conduction edge. In dense amorphous InGaZnO₄ each method makes the lowest H⁺ stabler than the lowest H⁻ up to the conduction edge, in all eight cells, and in HSE06 no neutral atom was stable at any of 58 sites, as measured carriers and muons imply. A hydroxyl beside two trapped electrons, which was searched after that check, is stabler than the cell's lowest H⁺ at the edge in one of them in DD-PBE0 and HISS, and in none in r²SCAN or HSE06. With no bar set, H⁻'s filled level there (at the 50 or so sites where it stood out from the valence band) was on average 27% shallower in HSE06 than a measured state that grows with H but may be OH's, and 3 to 6% deeper in HISS and DD-PBE0. Five of hydrogen's harmonic wavenumbers in crystalline ZnO and In₂O₃ were 5.3% from measured ones in r²SCAN (root mean square, with the stretches' anharmonicity taken out), which just misses our bar of 5%. HSE06's gap of amorphous InGaZnO₄ is 21% under measured ones, and DD-PBE0's and HISS's are 8 to 9% over.", "cell": {"atoms": "In24 Ga24 Zn24 O96", "side_Å": 13.98, "film's_density_g/cm³": 4.75}, "site": "cell 8, site 99, an O that was chosen at random, apart from its cell's others", "cell's_gap_eV": {"r²SCAN": 1.48, "HSE06": 2.58, "DD-PBE0": 4.12, "HISS": 3.45, "HSE06, relaxed": 2.63}, "calculated_static_permittivity_in_the_correction": 8.0, "charges": [{"charge": "+1", "starting_structures": "52, of which 13 went to another place or bonding", "hydrogen_is": "a hydroxyl", "hydrogen": [{"nearest_O_Å": 0.982, "next_O_Å": 1.8, "between_those_O_Å": 2.74, "nearest_O's_metals": "Ga at 1.96 Å (4 O), In at 2.20 Å (6 O), In at 2.49 Å (6 O)", "Bader_charge_e": 0.63}], "from_the_chosen_site_Å": 1.67, "film's_change": {"furthest_move": "O by 1.32 Å", "move_over_0.5_Å": "5 O", "bonds_broken": "2 In–O", "bonds_made": "2 In–O"}, "atoms_within_3.5_Å_xyz": "H 0.00 0.00 0.00; O -0.12 0.64 -0.74; O -0.02 -0.62 1.69; O -0.79 -2.13 -0.41; Zn -1.81 -1.23 0.95; Ga -1.82 1.62 -0.66; Ga 0.23 1.05 2.41; O -2.53 0.81 0.81; In 0.97 2.54 -0.71; O 0.48 2.51 1.35; In 1.31 -0.01 -2.66; O 2.12 -1.57 -1.54; In 1.15 -3.09 -0.43; Ga -1.39 -2.24 -2.12; O 0.42 1.91 -2.86; Ga 0.45 -2.08 2.74; O -0.65 -0.92 -3.28; O 2.85 1.17 -1.65", "H's_wavenumbers_cm⁻¹": [3381, 1083, 811], "formation_energy_eV": {"r²SCAN": -0.69, "HSE06": -0.44, "DD-PBE0": 0.12, "HISS": -0.19, "HSE06, relaxed": -0.4}, "of_which_the_images'_correction_in_r²SCAN_eV": 0.17}, {"charge": "0", "searched_without": "any start from the hydroxyl beside trapped electrons, which with one electron may be a form too, and the lowest", "starting_structures": "2, of which 1 trapped their charge elsewhere in the film and 1 gave electrons to the conduction band", "no_form": "r²SCAN found none here, and the hybrids weren't tried."}, {"charge": "−1", "searched_as": "H⁻ on metal", "starting_structures": "45, of which 9 went to another place or bonding and 8 gave electrons to the conduction band", "hydrogen_is": "H on metal", "hydrogen": [{"nearest_O_Å": 2.246, "its_metals": "Ga at 1.56 Å (3 O), Ga at 2.00 Å (4 O)", "Bader_charge_e": -0.42}], "from_the_chosen_site_Å": 3.28, "film's_change": {"furthest_move": "O by 1.27 Å", "move_over_0.5_Å": "1 O and 1 In", "bonds_broken": "2 In–O and 1 Ga–O", "bonds_made": "1 In–O"}, "atoms_within_3.5_Å_xyz": "H 0.00 0.00 0.00; Ga -0.60 -0.29 1.42; Ga 0.24 -0.54 -1.92; O 0.60 1.33 -1.71; O -0.80 -2.00 -1.27; O 0.81 -0.95 2.40; O 2.63 0.58 0.30; Ga 2.33 -0.92 1.28; O -2.25 -1.10 1.42; O -1.33 1.21 2.26; O 2.02 -0.97 -2.29; Zn 0.38 -3.31 -0.33; O 2.04 -2.59 0.58; In 2.82 0.89 -1.77", "H's_wavenumbers_cm⁻¹": [1929, 735, 560], "formation_energy_eV": {"r²SCAN": 1.16, "HSE06": 1.02, "DD-PBE0": 0.39, "HISS": 0.66, "HSE06, relaxed": 0.99}, "of_which_the_images'_correction_in_r²SCAN_eV": 0.17, "a_lower_form_one_hop_away": {"hop": "from H on metal to a hydroxyl", "barrier_in_r²SCAN_eV": 0.86, "formation_energy_eV": {"r²SCAN": 0.87, "HSE06": 0.53, "DD-PBE0": -0.06, "HISS": 0.25, "HSE06, relaxed": 0.5}}, "to_add_for_a_free_energy_eV": {"for its H, against 0.05 bar of H₂": {"100 °C": 0.31}}}, {"charge": "−1", "searched_as": "a hydroxyl beside two trapped electrons", "starting_structures": "95, of which 14 trapped their charge elsewhere in the film, 23 gave electrons to the conduction band and 24 went to another place or bonding", "hydrogen_is": "a hydroxyl", "hydrogen": [{"nearest_O_Å": 0.966, "next_O_Å": 2.39, "between_those_O_Å": 2.77, "nearest_O's_metals": "Zn at 2.00 Å (3 O), In at 2.20 Å (5 O), In at 2.36 Å (6 O)", "Bader_charge_e": 0.56}], "trapped_electrons": {"of_the_highest_filled_level": "In with 3 O has 24% (and gains 0.76 e), Zn with 3 O has 18% (and gains 0.31 e)", "closest_of_those_metals": "In–Zn at 2.49 Å, against 3.01 in the perfect film"}, "from_the_chosen_site_Å": 2.95, "film's_change": {"furthest_move": "O by 2.14 Å", "move_over_0.5_Å": "9 O, 2 Zn, 2 In and 1 Ga", "bonds_broken": "6 In–O and 4 Zn–O", "bonds_made": "4 In–O and 2 Zn–O"}, "atoms_within_3.5_Å_xyz": "H 0.00 0.00 0.00; O 0.41 0.63 -0.61; O -2.22 -0.23 -0.86; Zn 1.57 1.76 0.56; O 1.52 -1.99 -0.50; O 2.20 0.17 1.43; In -1.16 1.27 -2.02; In 1.72 -0.61 -2.14; Zn -2.15 -1.95 -0.09; In 1.53 -1.92 1.63; O 0.02 -0.94 2.80; O 0.51 2.37 2.15; O -0.86 -3.17 0.66; O 0.65 1.08 -3.14", "H's_wavenumbers_cm⁻¹": [3745, 827, 669], "trapped_electrons'_Kohn–Sham_level_eV": {"r²SCAN": -0.8, "HSE06": -1.47, "DD-PBE0": -2.8, "HISS": -2.0, "HSE06, relaxed": -1.52}, "formation_energy_eV": {"r²SCAN": -0.05, "HSE06": -0.47, "DD-PBE0": -1.11, "HISS": -0.85, "HSE06, relaxed": -0.49}, "of_which_the_images'_correction_in_r²SCAN_eV": 0.13, "relaxed_at_+1,_in_r²SCAN_at_the_lower_cutoff": {"over_the_form_given_at_+1_eV": 1.02, "film's_furthest_atom_from_its_first_place_Å": 1.91}}], "level_(+1/−1)_from_the_conduction_edge_eV": {"r²SCAN": 0.32, "HSE06": -0.01, "DD-PBE0": -0.61, "HISS": -0.33, "HSE06, relaxed": -0.05}, "that_level_with_each_form_at_−1_eV": {"searched as H⁻ on metal": {"r²SCAN": 0.93, "HSE06": 0.73, "DD-PBE0": 0.13, "HISS": 0.43, "HSE06, relaxed": 0.7}, "searched as a hydroxyl beside two trapped electrons": {"r²SCAN": 0.32, "HSE06": -0.01, "DD-PBE0": -0.61, "HISS": -0.33, "HSE06, relaxed": -0.05}}, "that_level_with_the_lower_forms_one_hop_away_eV": {"r²SCAN": 0.32, "HSE06": -0.01, "DD-PBE0": -0.61, "HISS": -0.33, "HSE06, relaxed": -0.05}, "stable_charge_at_the_conduction_edge,_before_any_hop": {"r²SCAN": "+1", "HSE06": "−1", "DD-PBE0": "−1", "HISS": "−1", "HSE06, relaxed": "−1"}, "those_methods_agree_on_it": false, "notes": ["At charge +1, the film doesn't go back once the defect is undone, but in r²SCAN stays 0.06 eV over where it began.", "In the second form at −1, the film doesn't go back once the defect is undone, but in r²SCAN stays 0.50 eV over where it began."], "note_on_the_runs": "A run of rough relaxations has up to four, with the time of all and the steps of the longest.", "run_times": ["rough r²SCAN relaxations of a search, in our DFT code, 32 runs (168 to 169 atoms): 61 to 646 s each on 8 vCPUs (AMD EPYC).", "relaxations with a learned potential, and not DFT, 2 runs (169 atoms): 7 to 10 s each on one shared H100.", "r²SCAN relaxation and single point, in our DFT code, 6 runs (168 to 169 atoms): 263 to 1,035 s each on 8 vCPUs (AMD EPYC, Intel Xeon).", "single points in HSE06, DD-PBE0, HISS, with the search for lower states, in our DFT code, 3 runs (168 to 169 atoms): 44 to 52 s each on one H200.", "HSE06 relaxation and single point, in our DFT code, 3 runs (168 to 169 atoms): 23 to 30 s each on one H200.", "r²SCAN force constants by finite differences, in our DFT code, 3 runs (169 atoms): 340 to 665 s each on 8 vCPUs (AMD EPYC, Intel Xeon).", "the molecule H₂ in each method, in our DFT code (2 atoms): 55 s on one H200.", "rough r²SCAN relaxations of a search, in our DFT code, 26 runs (168 to 169 atoms): 321 to 3,086 s each on 4 vCPUs (AMD EPYC, Intel Xeon).", "single points in HSE06, DD-PBE0, HISS, with the search for lower states, in our DFT code (169 atoms): 53 s on one H100.", "HSE06 relaxation and single point, in our DFT code (169 atoms): 29 s on one H100.", "single points in r²SCAN, HSE06, DD-PBE0, HISS, with the search for lower states, in our DFT code (168 atoms): 151 s on one H200.", "single points in HSE06, with the search for lower states, in our DFT code (168 atoms): 49 s on one H200."]}